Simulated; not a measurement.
{"formula": "Mg14ZrGa", "space_group": "Amm2", "property": "electric field gradients and quadrupole couplings", "method": {"name": "r²SCAN", "program": "dft", "known_error": "In our tests on 74 crystals, 83 quadrupole couplings of various elements lay typically 10% from the measured ones, and within 25% four times in five, though small ones can be far off."}, "notes": ["The gradients are for atoms at rest. Vzz is the tensor's principal value of largest size. A coupling is the size of eQVzz/h, for the isotope's tabulated quadrupole moment Q (Stone, IAEA, INDC(NDS)-0833, 2021). A site's number counts its element's sites in the structure's order."], "caution": "Some of these results are doubtful; see the notes after them.", "structure": {"cell": {"a": 10.19, "b": 6.161, "c": 11.121}, "sites": [["Mg", "2a", 0, 0, 0.0009], ["Mg", "2a", 0, 0, 0.5], ["Mg", "4c", 0.248, 0, 0.6616], ["Mg", "4c", 0.2612, 0, 0.1575], ["Mg", "4d", 0, 0.2472, 0.25], ["Mg", "4e", 0.5, 0.2463, 0.756], ["Mg", "8f", 0.253, 0.2473, 0.4138], ["Zr", "2b", 0.5, 0, 0.5065], ["Ga", "2b", 0.5, 0, 0.9959]], "relaxed_in": "r²SCAN", "starting_structure": "a calculated one from the Alexandria database"}, "values": {"sites": {"Mg1": {"Vzz_1e21_V_per_m2": 0.39, "asymmetry": 0.29, "isotope": "25Mg", "quadrupole_coupling_size_MHz": 1.88, "highest_NQR_line_MHz": 0.554}, "Mg2": {"Vzz_1e21_V_per_m2": 0.47, "asymmetry": 0.01, "isotope": "25Mg", "quadrupole_coupling_size_MHz": 2.24, "highest_NQR_line_MHz": 0.673}, "Mg3": {"Vzz_1e21_V_per_m2": -0.66, "asymmetry": 0.16, "isotope": "25Mg", "quadrupole_coupling_size_MHz": 3.16, "highest_NQR_line_MHz": 0.945}, "Mg4": {"Vzz_1e21_V_per_m2": -0.11, "asymmetry": 0.45, "isotope": "25Mg", "quadrupole_coupling_size_MHz": 0.506, "highest_NQR_line_MHz": 0.146}, "Mg5": {"Vzz_1e21_V_per_m2": 0.28, "asymmetry": 0.39, "isotope": "25Mg", "quadrupole_coupling_size_MHz": 1.35, "highest_NQR_line_MHz": 0.393}, "Mg6": {"Vzz_1e21_V_per_m2": -1.63, "asymmetry": 0.28, "isotope": "25Mg", "quadrupole_coupling_size_MHz": 7.86, "highest_NQR_line_MHz": 2.32}, "Mg7": {"Vzz_1e21_V_per_m2": -0.7, "asymmetry": 0.23, "isotope": "25Mg", "quadrupole_coupling_size_MHz": 3.39, "highest_NQR_line_MHz": 1.01}, "Zr": {"Vzz_1e21_V_per_m2": 2.1, "asymmetry": 0.22, "isotope": "91Zr", "quadrupole_coupling_size_MHz": 8.93, "highest_NQR_line_MHz": 2.65}, "Ga": {"Vzz_1e21_V_per_m2": -8.62, "asymmetry": 0.11, "Vzz_axis": "along b (towards a neighbouring Zr)", "isotope": "69Ga", "quadrupole_coupling_size_MHz": 35.6, "highest_NQR_line_MHz": 17.8}}}, "ground_state": {"method": "r²SCAN", "program": "dft", "energy_above_hull_meV_per_atom": 76, "magnetic_order": "none"}, "notes_on_the_results": {"notes": ["By Löwdin's projections, Ga's p orbital along the axis of Vzz holds 1.21 electrons, and the two across it 1.11 each on average. These counts move charge from anions to cations, so they compare only between sites with like neighbours, and to about 0.03 electron. In our tests an imbalance of under 0.2 electron followed the gradient poorly.", "At Mg1, Mg2, Mg3, Mg4, Mg5, Mg6, Mg7 and Zr, a coarser mesh of k-points may change the gradient by up to a quarter, or by 0.04 × 10²¹ V/m² where it is small.", "The remaining notes are on the crystal's structure and ground state.", "Learned potentials relaxed some other structures of this formula and put them higher, and DFT didn't calculate them, so one may still be lower."]}, "run_times": {"this_property": ["r²SCAN single point with electric field gradients, 2 runs (16 atoms): 16 s (320 k-points) and 33 s (648 k-points) on 16 vCPUs (AMD EPYC).", "r²SCAN single point (16 atoms, 847 k-points): 48 s on 16 vCPUs (AMD EPYC).", "Together these used 26 vCPU-minutes."]}}